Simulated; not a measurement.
{"subject": "Diffusion of one Ag adatom on Rh(111) under 1.5% of biaxial tension", "series": ["Adatoms on Rh(111) under 1.5% of biaxial tension, in which the adatom changes", "Ag adatoms on Rh(111), under strain, in which the biaxial strain changes"], "substrate": "The cell has Rh₆₄ and one adatom, in 10.85 × 10.85 Å at 60°, and is 22.1 Å high. It was cut from the fcc crystal (a = 3.780 Å in PBEsol), with close-packed rows along x, and its lowest 32 atoms are held. The clean slab was relaxed in each semilocal method, also from one random shake, which found nothing lower by over 0.02 eV. No other reconstruction was tried, whatever the real face does.", "method": {"PBEsol": "Plane-wave PAW in the DFT code, with a cutoff of 420 eV (the middle of a smooth one), 3 × 3 k-points centred on Γ, Gaussian smearing of 0.15 eV extrapolated to zero, and a dipole correction. Sites and saddles were run without spin, unless a test of each found a lower magnetic state. Each site and saddle is converged to 0.03 eV/Å on DFT's own forces, and each saddle's DFT curvature along its path is negative or nearly zero, unless a doubt says otherwise. Forces had an SCF tolerance of 1e-6 eV an atom, which is looser than the default. Each energy had the default, and the program's search for lower electronic states. In a magnetic slab that search keeps the order of the slab's moments.", "r²SCAN+rVV10": "Converged in the same way at its own lattice constant (+0.2%), with a cutoff of 450 eV. Its points began at PBEsol's, and it had no search of its own for other sites or paths.", "RPBE": "Converged in the same way at its own lattice constant (+1.9%), with a cutoff of 420 eV. Its points began at PBEsol's, and it had no search of its own for other sites or paths.", "search": "The learned potential PET-MAD-S v1.6.0, corrected to this case's 11 PBEsol points, proposed the structures. From 6 unlike places it found 2 sites and traced 1 path between sites, and 4 exchanges with one surface atom, of which DFT followed the lowest if it came within about 0.6 eV of the hops. Every energy here is DFT's, but which sites a saddle joins, and the stability of each point in other directions, rest on that corrected potential. An exchange that DFT didn't follow can still end far below the adatom's lowest site.", "left_out": "The energies have no zero-point or thermal part, and no spin–orbit coupling. The cell is neutral, and the surface has no defects but those named."}, "known_errors": ["No measurement on a strained, capped, alloyed or partly covered metal was compared. Against 87 measured barriers on flat faces, mostly of metals, r²SCAN+rVV10's median error is 26% (0.08 eV), more often too high than too low, which misses our mark of 20%. Between cases that share an adatom or a substrate and differ by over 0.1 eV, it has the right order in 169 of 186 pairs, with a mean error of 47% of the mean difference. The measurements have errors too, and those of different laboratories sometimes differ severalfold. On the 67 that all three have, the median errors are 25% in r²SCAN+rVV10, 26% in PBEsol and 19% in RPBE.", "Against 26 measured adsorption energies of metal atoms, nearly all on metals, r²SCAN+rVV10's median error is 26% (0.53 eV; always guessing the measured median gives 15%), and it binds too strongly in 21. That misses our mark of 10%.", "A harder search from other starts, begun on another potential, was made for 24 random cases of this sort. It changed none of 31 barriers by over 0.03 eV, and 2 more had a value in only one of the searches. Rearranged structures are only met by chance, and it met one over 0.1 eV below the usual search's lowest in 1 of those cases. In one its lowest site was 1.6 eV (20%) higher.", "In 15 random cases on flat metals, two more layers with a finer k-mesh and more vacuum changed barriers by a mean of 0.01 eV (2% of their mean size) and at most 0.03 eV, and adsorption energies by a mean of 0.04 eV (1% or less of their mean size) and at most 0.14 eV. In 1 case the larger cell gave no barrier. In one more the two cells' lowest sites were unlike structures, 2.8 eV apart.", "In 11 random cases on flat metals, a wider cell changed barriers by a mean of 0.01 eV (3% of their mean size) and at most 0.07 eV, and adsorption energies by a mean of 0.04 eV (1% of their mean size) and at most 0.11 eV. In one more the two cells' lowest sites were unlike structures, 1.1 eV apart."], "meanings": "An adsorption energy is from the clean slab and the free atom, and is negative where the atom binds. A barrier for hopping is the highest saddle on the lowest route that was found from the adatom's lowest site to a copy of it, less that site's energy. A structure counts as rearranged, and not as a site, if an atom of the slab has left its place, or if the adatom lies over 2 Å below where it would touch the slab from above (by covalent radii).", "doubts": ["Some of these results are doubtful; see the notes after them."], "energies_eV": {"barrier for hopping, in the easiest direction": {"PBEsol": 0.097, "r²SCAN+rVV10": 0.09, "RPBE": 0.072}, "adsorption energy": {"PBEsol": -2.807, "r²SCAN+rVV10": -2.869, "RPBE": -1.979}}, "agreement_between_methods": ["The barrier for hopping spans 0.025 eV among these 3 methods, or 29% of their mean size.", "The adsorption energy spans 0.890 eV among these 3 methods, or 35% of their mean size.", "They agree on the sign of each energy that more than one of them gives."], "rates_per_second": {"about": "At 25, 100, 250 and 400 °C, for crossing one copy of that saddle from the site that its barrier counts from, by transition-state theory with no tunnelling or recrossing. Every method takes PBEsol's prefactors, which treat the adatom alone, on a held slab, as a quantum harmonic oscillator. The prefactors haven't been checked against measurements, and an error of 0.1 eV in a barrier changes a rate 49-fold at 25 °C and 5.6-fold at 400 °C.", "hopping, in the easiest direction": {"prefactor": "1.3e12, 1.3e12, 1.3e12, 1.3e12 (from vibrations of 1.8, 1.8 and 4.3 THz at the site, and 2.3 and 4.3 THz across the saddle)", "note": "The barrier is under 3 kT from 25 °C in RPBE, and from 100 °C in r²SCAN+rVV10, and from 250 °C in PBEsol. The motion is then no longer by separate hops, and the rate is only a scale.", "PBEsol": "3.0e10, 6.4e10, 1.5e11, 2.5e11", "r²SCAN+rVV10": "4.0e10, 8.0e10, 1.8e11, 2.8e11", "RPBE": "8.0e10, 1.4e11, 2.7e11, 3.8e11", "fastest_over_slowest": "2.6, 2.2, 1.7, 1.5"}}, "routes_in_PBEsol": {"barrier for hopping, in the easiest direction": "Routes of this height span the whole plane. On the corrected potential one of them has 2 moves, of 1.6 and 1.6 Å, and advances by (1.4, 2.4) Å."}, "sites_and_saddles_in_PBEsol": {"lowest site": {"place": "an fcc hollow (above no atom of the second layer)", "nearest_neighbours_A": "3 Rh at 2.68", "height_over_the_clean_slab's_outermost_atom_A": 2.15, "most_displaced_atom_of_the_slab": "Rh, by 0.04 Å", "adatom's_Bader_charge_e": 0.11, "adatom's_Hirshfeld_moment_muB": 0.0, "change_in_the_work_function_eV": -0.47, "atoms_around_the_adatom_A": "Ag 0.00 0.00 0.00; Rh 0.00 1.60 -2.15; Rh -1.39 -0.80 -2.15; Rh 1.39 -0.80 -2.15; Rh 0.00 -3.13 -2.14; Rh 2.71 1.57 -2.14; Rh -2.71 1.57 -2.14"}, "saddle of the hop": {"energy_over_the_lowest_site_eV": 0.097, "place": "a bridge", "nearest_neighbours_A": "2 Rh at 2.61, 1 Rh at 3.14", "height_over_the_clean_slab's_outermost_atom_A": 2.18, "most_displaced_atom_of_the_slab": "Rh, by 0.06 Å", "adatom's_Bader_charge_e": 0.12, "adatom's_Hirshfeld_moment_muB": 0.0, "change_in_the_work_function_eV": -0.47, "adatom's_rough_share_of_the_motion_along_the_path": 0.99, "atoms_around_the_adatom_A": "Ag 0.00 0.00 0.00; Rh -1.41 0.04 -2.20; Rh 1.42 0.04 -2.20; Rh 0.00 -2.29 -2.14; Rh 0.00 2.38 -2.15; Rh -2.72 -2.31 -2.18; Rh 2.72 -2.31 -2.18; Rh -2.72 2.40 -2.18; Rh 2.72 2.40 -2.18"}, "other site 1": {"energy_over_the_lowest_site_eV": 0.03, "place": "an hcp hollow (above an atom of the second layer)", "nearest_neighbours_A": "3 Rh at 2.69", "height_over_the_clean_slab's_outermost_atom_A": 2.17, "most_displaced_atom_of_the_slab": "Rh, by 0.03 Å", "adatom's_Bader_charge_e": 0.11, "adatom's_Hirshfeld_moment_muB": 0.0, "change_in_the_work_function_eV": -0.47, "atoms_around_the_adatom_A": "Ag 0.00 0.00 0.00; Rh -1.38 0.80 -2.16; Rh 1.38 0.80 -2.16; Rh 0.00 -1.60 -2.16; Rh -2.72 -1.57 -2.16; Rh 0.00 3.14 -2.16; Rh 2.72 -1.57 -2.16"}}, "clean_surface": {"work_function_eV": {"PBEsol": 5.25, "r²SCAN+rVV10": 5.15, "RPBE": 4.92}, "top_layer's_d_band_centre_from_the_Fermi_level_eV": {"PBEsol": {"Rh": -1.77}}, "largest_Hirshfeld_moment_of_an_atom_muB": {"PBEsol": 0.0, "r²SCAN+rVV10": 0.61, "RPBE": 0.0}}, "free_atom": {"moment_muB": {"PBEsol": 1.0, "r²SCAN+rVV10": 1.0, "RPBE": 1.0}}, "notes_on_the_results": {"doubts": ["The clean slab is magnetic in r²SCAN+rVV10 (up to 0.61 μB on an atom), but not in PBEsol and RPBE. That magnetism may be an error of the functional, which its values then carry."]}, "run_times": ["r²SCAN+rVV10 relaxation of a bulk metal in the DFT code (1 atoms): 9 s on 8 vCPUs (AMD EPYC).", "r²SCAN+rVV10 relaxation of a clean slab (64 atoms): 1,048 s on 16 vCPUs (AMD EPYC).", "PBEsol relaxation of a bulk metal in the DFT code (1 atoms): 8 s on 8 vCPUs (AMD EPYC).", "PBEsol relaxation of a clean slab, 2 runs (64 atoms): 45 to 231 s each on 16 vCPUs (AMD EPYC).", "search for sites and paths on the learned potential PET-MAD-S v1.6.0 (65 atoms): 156 s on 8 vCPUs (AMD EPYC).", "PBEsol single points that steer the search in the DFT code, 2 runs (65 atoms): 8 to 14 s each on one H100.", "search for sites and paths on the learned potential PET-MAD-S v1.6.0, corrected to the DFT points so far, 2 runs (65 atoms): 148 to 345 s each on 8 vCPUs (AMD EPYC).", "PBEsol points that settle a minimum, and its search for lower states, in the DFT code, 2 runs (65 atoms): 39 to 41 s each on one H100.", "PBEsol points that settle a saddle, and its search for lower states, in the DFT code (65 atoms): 45 s on one H100.", "PBEsol single point of a clean slab, with the search for lower states, in the DFT code (64 atoms): 349 s on 16 vCPUs (AMD EPYC).", "PBEsol states of a free atom in the DFT code (1 atoms): 9 s on 8 vCPUs (AMD EPYC).", "PBEsol single points for the adatom's vibrations in the DFT code, 2 runs (65 atoms): 19 to 23 s each on one H100.", "r²SCAN+rVV10 single point of a clean slab, with the search for lower states, in the DFT code (64 atoms): 357 s on 16 vCPUs (AMD EPYC).", "r²SCAN+rVV10 states of a free atom in the DFT code (1 atoms): 28 s on 8 vCPUs (AMD EPYC).", "r²SCAN+rVV10 points that settle a minimum, and its search for lower states, in the DFT code, 2 runs (65 atoms): 35 to 52 s each on one H100.", "r²SCAN+rVV10 points that settle a saddle, and its search for lower states, in the DFT code (65 atoms): 54 s on one H100.", "RPBE relaxation of a bulk metal in the DFT code (1 atoms): 8 s on 8 vCPUs (AMD EPYC).", "RPBE relaxation of a clean slab, 2 runs (64 atoms): 99 to 370 s each on 16 vCPUs (AMD EPYC, Intel Xeon).", "RPBE single point of a clean slab, with the search for lower states, in the DFT code (64 atoms): 243 s on 16 vCPUs (AMD EPYC).", "RPBE states of a free atom in the DFT code (1 atoms): 10 s on 8 vCPUs (AMD EPYC).", "RPBE points that settle a minimum, and its search for lower states, in the DFT code, 2 runs (65 atoms): 35 to 43 s each on one H100.", "RPBE points that settle a saddle, and its search for lower states, in the DFT code (65 atoms): 33 s on one H100."]}